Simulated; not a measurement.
{"film": "ZrAl3", "face": "D0₂₃-ZrAl₃(110)", "precursor": "ZrCl4", "co_reactants": ["AlCl3", "H2"], "about": "A calculated cycle of thermal atomic layer deposition (ALD), in growth on one face of the film itself, so it says nothing of nucleation on another material. Its values are calculated, and use a measurement only where they say so. The precursor and the process may never have been tried, and volatility wasn't calculated. * marks an adsorbed species, (g) a gas and (s) a solid. Formulas show which atoms are joined, and no multiple bonds.", "caveat": "In rev-vdW-DF2's tests of this slab with Cl, CO and an adatom, a finer k-mesh than the energies' moved an energy of adsorption by up to 0.03 eV (1.9%), a wider cell (where the site was the same) by 0.01 eV (0.7%), and more held layers by 0.05 eV (3.6%), where the percentages are of those energies' mean size. The film is taken to be this form of the crystal, though it may grow in another, or be amorphous.", "series": ["Thermal ALD on D0₂₃-ZrAl₃(110) with AlCl3 and then H2, in which the metal's precursor changes", "Thermal ALD on D0₂₃-ZrAl₃(110) from ZrCl4, in which the co-reactant changes", "Thermal ALD from ZrCl4 and AlCl3 and then H2, in which the film or its face changes"], "conditions": "ZrCl4 at 10 Pa for 2 s, then AlCl3 at 100 Pa for 10 s, then H2 at 100 Pa for 10 s, each followed by 5 s in vacuum. Single AlCl3 units are in equilibrium with larger molecules, which are taken to land as such units with no barrier.", "method": {"slab": "The slab was cut from the crystal at rev-vdW-DF2's lattice (a = 4.007, c = 17.296 Å), and is 8.6 Å thick, with its lowest 57% of atoms held and Al outermost. In rev-vdW-DF2 it had the lowest surface energy of 26 endings of 5 low-index faces that aren't polar, each in its smallest cell, at chemical potentials midway between those of the film's equilibria with its two neighbouring solids.", "dft": "Plane-wave PAW DFT in our DFT code. Each adsorbed fragment and each step was calculated alone on a slab about 11 to 14 Å wide. Learned potentials proposed poses and paths, and rev-vdW-DF2 gave the structures and the adsorbates' harmonic vibrations. r²SCAN+rVV10, optB88-vdW and RPBE are single points on those. optB88-vdW is close kin to rev-vdW-DF2, so their agreement shows little. RPBE has no dispersion, and can leave a molecule unbound on those structures, which acts as a false barrier to its landing, so its kinetics means little for bulky precursors.", "network": "The steps were listed by rule: the loss of each ligand, the scissions of small fragments, chosen transfers of H and of ligands, and the ways to volatile products. A step outside that list may be faster. A metal complex or silane that any of our cycles doses is taken only in the pose in which it lands, even where a step makes it on the face. Some have a form that is lower by 0.2 to about 2 eV, so such a step can be far too slow. The co-reactant by itself runs on all this cycle's steps, which depend on the precursor's ligands, so its own deposit, and whether growth counts as self-limited, can differ greatly between cycles on one face.", "rates": "Harmonic transition-state theory, on the adsorbates' own modes less a saddle's lowest, with those under 50 cm⁻¹ raised to that, and ideal gases with their full entropy. There's no tunnelling, and equivalent paths count once. Diffusion and a molecule's landing in its adsorbed state are assumed to have no barrier. An atom joins or leaves a solid, with no barrier, as a bare adatom. On a flat face a lone one usually lies well above the solid, so the last ligand may leave more easily at a real step or island. A metal atom can also do so with one of the face's O, as at a kink, and in a further run with one halogen. Either can give etching, which may or may not be real. Where DFT's layers of a compound film's own elements, or of Al or Zn, gather into islands, atoms also pass straight between those and the solids, which can speed etching as well as growth, though a step's values are a lone adatom's. Other atoms first have to leave theirs.", "simulation": "Our own mean-field rate equations, with 15 sites a nm² and nothing fitted to measurements, ran from the clean face for up to 100 cycles. Residues can go on building up for thousands, so even a growth that isn't marked as still changing may later fall, or stop. By-products never return, one with a metal, Si or B but no C or H leaves no faster than its vapour pressure in that functional allows (where it isn't also a reactant, and the calculated solids and 100 Pa of O2 can make it up; RPBE's is often many powers of ten above the others', and can give false etching), and the face keeps its structure. In a cycle, residues stay on top and block the face, and a solid that their chemical potentials favour is only noted. The precursor was also run by itself, on the steps that all its cycles on this face share, and once more with its metal's carbides, nitrides, oxides and phosphides free to grow and one atomic layer of the film within reach. Any carbon of its own can also become graphite, with no barrier, in a third such run, and in no other. In those three its own O, and its N except on a nitride, are crowded as its other fragments are. No other solid has a surface of its own, so the model can miss the growth of an oxide that ends a real window. The cycles ended sooner only where they repeated exactly, or were very slow to integrate. Any others are marked as still changing if their deposit varied by over 5% plus 0.005 atoms a nm² in the last 30, unless they swing. A swing's mean can depend on the time steps. The metal and each calculated compound of the film's two elements can grow, with no barrier to nucleation or to mixing, though a bare metal atom reaches a compound only through its pure solid, and one atomic layer of the earlier film can react in each cycle, or in the whole of a reactant's run by itself. Many windows rest on that depth. Bare foreign adatoms that are under 1e-20 a site name no solid, unless the face also holds islands of them, or bare carbon chains.", "crowding": "A fragment's binding weakens as in DFT's layers of it, or of one with the same two or more atoms other than H, and steeply beyond the densest, which a small cell can make too sharp for a large ligand. Any other, and NH3, is raised by the layer's spreading pressure times its van der Waals footprint, and if it's volatile by at most its binding. Any attraction in DFT's layers is left out, unless single atoms gather into islands. A gas with a calculated vapour pressure counts as volatile above 1e-4 Pa, a sharp switch that can itself start or stop the growth. Only this cycle's own layers lend their curves, so another cycle on this face may crowd the same fragment differently. A molecule that may lie on top of the layer takes almost no room, so one that evaporates slowly can pile up past a layer. A metal complex's saddle is raised as its reactants are, and any other by the mean of its two sides. There are no hydrogen bonds between unlike species, so NH3 and H2O are hindered too much. In 5678 of our rev-vdW-DF2 calculations of a fragment or a saddle in a layer of another, made after this rule was chosen, the mean rise was 0.52 eV, and 0.80 eV by this rule, whose mean error was 0.50 eV (77% of the rises' mean size). 40% of those layers were of O, CO, Cl or F, and 75% on pure metals. A full layer can jam, since a step's products need their whole size in it, which can give a false lack of growth. Growth can be very sensitive to those sizes: making one residue 7% smaller cut one cycle's a hundredfold, and giving fragments that differ only in H their own sizes, in place of one, moved some onsets by over 200 K, in several functionals alike. The model also assumes that H crowds only H, that bare metal atoms crowd only each other, that a co-reactant's own O, N, halogen, Si, B, Al or Zn species crowd only each other (but for O beside a halide or oxide precursor), and that all the rest crowd each other. In DFT's layers those groups do crowd each other. The assumption stands in for a real layer's defects and for reactions on top of it, so the groups' amounts can add up to more than a real face holds. One further run has a single group."}, "checks_against_measurements": ["This model missed our pass mark against published processes (70% of each outcome right, and temperatures within 50 K, better than guessing their median and 75% in order). So did an earlier version, whose cases guided its changes. It ran at its own doses, on flat faces, and is fitted to no case, but wasn't built blind to any. Growth counted, self-limited or not, at any temperature that the paper tried, unless one foreign solid stayed favoured. The figures are rev-vdW-DF2's. Its new cases are too few for a pass. Of 6 processes that grew the metal, it grew it in 3, but all of those are just old cases with one more dose. In 6 that grew an oxide or a nitride, it grew no metal, but nothing else either. For 7 precursors, its temperatures of decomposition were a mean 219 K from the published ones (42% of the absolute temperature; +162 K with its sign), or 120 K (23%; +40 K) if their carbon can become graphite, against 85 K for guessing their median. Many of the published ones are only upper bounds, and one is disputed. On the old cases, which are no test of the changes, it grew the metal in 19 of the 24 that did (RPBE in 4, and rev-vdW-DF2 in 2 if every adsorbate crowds every other), and wrongly in 3 of the 11 that didn't. It was off by 78 K (16%; +58 K) in 18 lowest reported temperatures of growth, against 47 K for guessing, and by 267 K (50%; +255 K) in 8 of decomposition, or 126 K (24%; +37 K) with graphite, against 86 K. Temperatures outside 50 to 650 °C count as those ends, and without graphite 9 of the 15 precursors didn't decompose below 650 °C. Most of the processes that grew the metal burn the ligands of Ru, Rh or Ir, and none confirms the model's growth from a chloride, or of a silicide or an aluminide.", "The model also missed our pass mark on published processes for Co, Cu, Ni, Pt, W and four nitrides, with no silicide or aluminide among them. They were listed beforehand, but the model was then changed after runs on closely related cycles, and a few weren't calculated. In rev-vdW-DF2 it grew the metal in 13 of 15 that did (7 if every adsorbate crowds every other, and 4 in RPBE), though two of those were only a Cu precursor's own decomposition. The count stayed at 13 until more of nitrogen's steps were added, which made it 14, but that came after these results had been seen, so the gain is no test. It grew the metal in just 2 of 12 more that had been set aside as poorer tests. It grew a conducting nitride in 2 of 10 that did, and only from 450 °C. Of 28 that gave an oxide, another nitride or nothing, it wrongly grew the conductor in 11 (4 with that crowding), and nothing in 14. With O₂ or O₃ as the only co-reactant, all 12 processes of Co, Cu, Ni and W really gave oxides, but it gave the metal in 7. It was off by a mean 122 K (23% of the absolute temperature; +89 K with its sign) in 11 lowest reported temperatures of growth, most of all on the nitrides, against 79 K for guessing their median. In 11 temperatures of decomposition, many only bounds and none on Cu or Ni, it was off by 264 K (51%; +264 K), or 135 K (26%; +84 K) with graphite, against 66 K. Those figures count as 650 °C the 2 that didn't grow below that, and the 7 that didn't decompose (1 with graphite).", "Against the tabulated enthalpies of 26 whole reactions of 12 precursors (halides, carbonyls and RuO₄), for each molecule of precursor, the mean absolute error was 1.57 eV (47% of the mean size) in rev-vdW-DF2, 1.59 (47%) in r²SCAN+rVV10, 1.94 (57%) in optB88-vdW and 1.76 (52%) in RPBE. Every one was too far uphill in every method, so the methods' spread doesn't show this error. VASP repeated three of them in all but RPBE, and was a further 0.05 to 0.36 eV uphill (2% to 13% of the error). In rev-vdW-DF2, 93 differences between them of over 0.3 eV (5.1 on average) were 15% off, and 95% had the right sign. So rev-vdW-DF2 missed our pass mark (0.5 eV and 15%). For 3 that burn two precursors' ligands, the mean absolute error was 5.53 eV (8.9% of the mean size) in rev-vdW-DF2, 4.46 (7.1%) in r²SCAN+rVV10, 5.67 (9.1%) in optB88-vdW and 4.88 (7.8%) in RPBE. So rev-vdW-DF2 missed our pass mark (the same).", "Against 15 barriers of small molecules on Ru, Rh, Ir and NiAl, derived from measurements (three are those of functionals that match molecular beams, one of them RPBE), the mean absolute error was 0.41 eV (46% of the mean size) in rev-vdW-DF2, 0.50 (55%) in r²SCAN+rVV10, 0.35 (39%) in optB88-vdW and 0.16 (18%) in RPBE. On average rev-vdW-DF2 put the 7 from the gas 0.56 eV (77%) too low, the 5 splittings on the surface 0.29 eV (31%) too low and the 3 recombinations 0.28 eV (22%) too high. In rev-vdW-DF2, 29 differences between them of over 0.2 eV (0.87 on average) were 58% off, and 86% had the right sign. So rev-vdW-DF2 missed our pass mark (0.2 eV and 25%, with differences under 50% off and 85% right in sign). RPBE met it. Trends between faces are barely tested. No measured case had a halogen, a precursor or a large ligand, or was on Mo or a silicide.", "Against 9 binding energies of H, O and small molecules on Ru, Rh and Ir, derived from measurements, the mean absolute error was 0.33 eV (29% of the mean size) in rev-vdW-DF2, 0.49 (43%) in r²SCAN+rVV10, 0.33 (29%) in optB88-vdW and 0.29 (25%) in RPBE. In rev-vdW-DF2, all of them were too strong. RPBE's error is mostly that of NH₃ and two alkanes, which it binds too weakly or not at all. In rev-vdW-DF2, 7 differences between them of over 0.2 eV (0.61 on average) were 25% off, and 100% had the right sign. So rev-vdW-DF2 missed our pass mark (0.2 eV and 25%, with differences under 50% off and 85% right in sign). Trends between faces are barely tested. No measured case had a halogen, a precursor or a large ligand, or was on Mo or a compound."], "this_network": {"fragments": 21, "steps": {"with a saddle": 24, "with no saddle on their lowest proposed path": 2, "with an estimated top": 1, "dropped, since a fragment of theirs falls apart by itself": 1}, "layers": 5}, "how_steps_are_given": "Each functional's list is the reaction energy and the barrier (electronic, in eV), and log10 of the rate constant per second at 200, 300 and 400 °C. All are for the bare face, and count from reactants that lie apart, so crowding changes them. A rate is the constant times each reactant's coverage, and a landing's is for one site at its dose's pressure. The bonds and the prefactor are rev-vdW-DF2's, and the prefactor goes with the electronic barrier at 300 °C. The lists of fastest steps rank only scissions, chosen transfers and desorption, and not additions or most other reverse steps, which may be faster.", "cycle": {"simulation": "rev-vdW-DF2's at 400 °C", "outcome": "etching; a dose converts or removes nearly all of the main solid within reach, so the amounts may depend on that assumed depth", "route": "A closed route for one unit of film, which doesn't run at any useful rate. It's pieced together from the commonest steps in any of that simulation's cycles, with a preference for taking up a co-reactant and for ordinary by-products.", "net": {"reaction": "ZrCl4(g) + 13/6 [AlCl3]2(g) + 13/2 H2(g) → ZrAl3(s) + 4/3 AlCl3(g) + 13 HCl(g)", "electronic energy, and free energy at 200, 300 and 400 °C with each gas at 1 bar, in eV": {"rev-vdW-DF2": [15.26, 11.93, 11.25, 10.58], "r²SCAN+rVV10": [16.16, 12.83, 12.14, 11.48], "optB88-vdW": [16.46, 13.13, 12.45, 11.78], "RPBE": [14.24, 10.9, 10.22, 9.55]}, "agreement": "The functionals agree on the sign at 300 °C, where they differ by up to 2.23 eV, or 19% of its mean size."}, "doses": [{"dose": "ZrCl4", "sum": "10/3 ZrAl3(s) + ZrCl4(g) → 13/3 ZrAl2(s) + 4/3 AlCl3(g)", "steps": [{"step": "ZrCl4(g) → ZrCl4*", "rev-vdW-DF2": [-2.44, 0.0, 3.7, 3.7, 3.6], "r²SCAN+rVV10": [-2.6, 0.0, 3.7, 3.7, 3.6], "optB88-vdW": [-2.44, 0.0, 3.7, 3.7, 3.6], "RPBE": [-1.11, 0.0, 3.7, 3.7, 3.6]}, {"step": "ZrAl3(s) → ZrAl2(s) + Al*", "times": "10/3", "reaction_energy_eV": {"rev-vdW-DF2": 0.38, "r²SCAN+rVV10": 0.33, "optB88-vdW": 0.37, "RPBE": 0.32}}, {"step": "ZrCl4* + AlCl2* → AlCl3* + ZrCl3*", "rev-vdW-DF2": [0.49, 0.57, 6.4, 7.4, 8.2], "r²SCAN+rVV10": [0.53, 0.58, 6.3, 7.3, 8.1], "optB88-vdW": [0.48, 0.53, 6.8, 7.8, 8.5], "RPBE": [0.43, 0.68, 5.2, 6.5, 7.4], "bonds_at_the_saddle": "Zr–Cl 3.64 Å, Cl–Al 2.20 Å", "log10_prefactor": 12.5}, {"step": "ZrCl3* → ZrCl2* + Cl*", "rev-vdW-DF2": [-0.16, 0.39, 8.4, 9.1, 9.6], "r²SCAN+rVV10": [-0.21, 0.43, 8.0, 8.8, 9.3], "optB88-vdW": [-0.16, 0.39, 8.4, 9.2, 9.7], "RPBE": [-0.35, 0.36, 8.7, 9.4, 9.8], "bonds_at_the_saddle": "Zr–Cl 3.37 Å", "log10_prefactor": 12.5}, {"step": "ZrCl2* → ZrCl* + Cl*", "rev-vdW-DF2": [0.1, 0.7, 5.1, 6.4, 7.3], "r²SCAN+rVV10": [0.11, 0.77, 4.4, 5.8, 6.8], "optB88-vdW": [0.1, 0.69, 5.2, 6.5, 7.4], "RPBE": [0.0, 0.65, 5.7, 6.9, 7.7], "bonds_at_the_saddle": "Zr–Cl 3.36 Å", "log10_prefactor": 12.6}, {"step": "ZrCl* → Zr* + Cl*", "rev-vdW-DF2": [0.76, 1.24, -0.8, 1.5, 3.1], "r²SCAN+rVV10": [0.78, 1.34, -1.9, 0.6, 2.3], "optB88-vdW": [0.79, 1.25, -0.9, 1.4, 3.0], "RPBE": [0.86, 1.34, -1.9, 0.6, 2.4], "bonds_at_the_saddle": "Zr–Cl 3.53 Å", "log10_prefactor": 12.4}, {"step": "Al* + Cl* → AlCl*", "times": "4/3", "rev-vdW-DF2": [0.34, 0.62, 6.2, 7.3, 8.1], "r²SCAN+rVV10": [0.29, 0.7, 5.2, 6.5, 7.5], "optB88-vdW": [0.33, 0.59, 6.4, 7.5, 8.3], "RPBE": [0.24, 0.61, 6.2, 7.4, 8.2], "bonds_at_the_saddle": "Al–Cl 2.81 Å", "log10_prefactor": 12.7}, {"step": "AlCl* + Cl* → AlCl2*", "times": "4/3", "rev-vdW-DF2": [-0.1, 0.17, 10.8, 11.2, 11.4], "r²SCAN+rVV10": [-0.02, 0.27, 9.8, 10.3, 10.6], "optB88-vdW": [-0.12, 0.15, 11.0, 11.3, 11.5], "RPBE": [-0.02, 0.21, 10.3, 10.8, 11.0], "bonds_at_the_saddle": "Al–Cl 3.08 Å", "log10_prefactor": 12.6}, {"step": "AlCl2* + Cl* → AlCl3*", "times": "1/3", "rev-vdW-DF2": [0.02, 0.16, 10.7, 11.0, 11.2], "r²SCAN+rVV10": [-0.03, 0.16, 10.6, 10.9, 11.1], "optB88-vdW": [-0.02, 0.15, 10.8, 11.1, 11.3], "RPBE": [0.08, 0.23, 9.9, 10.3, 10.6], "bonds_at_the_saddle": "Al–Cl 2.97 Å", "log10_prefactor": 12.4}, {"step": "AlCl3* → AlCl3(g)", "times": "4/3", "rev-vdW-DF2": [2.21, 2.21, -6.4, -2.5, 0.3], "r²SCAN+rVV10": [2.31, 2.31, -7.4, -3.3, -0.4], "optB88-vdW": [2.2, 2.2, -6.2, -2.3, 0.4], "RPBE": [1.38, 1.38, 2.5, 4.9, 6.5], "log10_prefactor": 17.0}, {"step": "Zr* → Zr(s)", "reaction_energy_eV": {"rev-vdW-DF2": -0.55, "r²SCAN+rVV10": -0.43, "optB88-vdW": -0.56, "RPBE": -0.34}}, {"step": "5/3 Zr(s) + Al* → 1/3 Zr5Al3(s)", "times": "3/5", "reaction_energy_eV": {"rev-vdW-DF2": -1.02, "r²SCAN+rVV10": -1.22, "optB88-vdW": -1.0, "RPBE": -1.01}}, {"step": "1/7 Zr5Al3(s) + Al* → 5/7 ZrAl2(s)", "times": "7/5", "reaction_energy_eV": {"rev-vdW-DF2": -0.74, "r²SCAN+rVV10": -0.88, "optB88-vdW": -0.72, "RPBE": -0.71}}]}, {"dose": "AlCl3", "sum": "13/3 ZrAl2(s) + 13/6 [AlCl3]2(g) → 13/3 ZrAl3(s) + 13 Cl*", "steps": [{"step": "[AlCl3]2(g) → 2 AlCl3*", "times": "13/6", "rev-vdW-DF2": [-3.17, 0.0, 4.6, 3.9, 2.5], "r²SCAN+rVV10": [-3.18, 0.0, 4.7, 4.5, 3.7], "optB88-vdW": [-3.1, 0.0, 4.7, 4.1, 2.8], "RPBE": [-1.85, 0.0, 2.6, 1.1, 0.0]}, {"step": "AlCl3* → AlCl2* + Cl*", "times": "13/3", "rev-vdW-DF2": [-0.02, 0.14, 11.3, 11.6, 11.8], "r²SCAN+rVV10": [0.03, 0.19, 10.8, 11.2, 11.4], "optB88-vdW": [0.02, 0.16, 11.1, 11.4, 11.6], "RPBE": [-0.08, 0.15, 11.2, 11.5, 11.7], "bonds_at_the_saddle": "Al–Cl 2.97 Å", "log10_prefactor": 12.8}, {"step": "AlCl2* → AlCl* + Cl*", "times": "13/3", "rev-vdW-DF2": [0.1, 0.26, 9.9, 10.4, 10.7], "r²SCAN+rVV10": [0.02, 0.29, 9.6, 10.2, 10.6], "optB88-vdW": [0.12, 0.26, 9.9, 10.4, 10.7], "RPBE": [0.02, 0.23, 10.2, 10.7, 11.0], "bonds_at_the_saddle": "Al–Cl 3.08 Å", "log10_prefactor": 12.7}, {"step": "AlCl* → Al* + Cl*", "times": "13/3", "rev-vdW-DF2": [-0.34, 0.27, 9.5, 10.0, 10.3], "r²SCAN+rVV10": [-0.29, 0.42, 7.9, 8.7, 9.2], "optB88-vdW": [-0.33, 0.27, 9.5, 10.0, 10.3], "RPBE": [-0.24, 0.37, 8.5, 9.1, 9.6], "bonds_at_the_saddle": "Al–Cl 2.81 Å", "log10_prefactor": 12.4}, {"step": "ZrAl2(s) + Al* → ZrAl3(s)", "times": "13/3", "reaction_energy_eV": {"rev-vdW-DF2": -0.38, "r²SCAN+rVV10": -0.33, "optB88-vdW": -0.37, "RPBE": -0.32}}]}, {"dose": "H2", "sum": "13/2 H2(g) + 13 Cl* → 13 HCl(g)", "steps": [{"step": "H2(g) → H2*", "times": "13/2", "rev-vdW-DF2": [-0.06, 0.0, 5.8, 5.7, 5.7], "r²SCAN+rVV10": [-0.05, 0.0, 5.8, 5.7, 5.7], "optB88-vdW": [-0.07, 0.0, 5.8, 5.7, 5.7], "RPBE": [0.01, 0.01, 5.8, 5.7, 5.7]}, {"step": "H2* → 2 H*", "times": "13/2", "note": "Its top is the highest of several saddles.", "rev-vdW-DF2": [-0.5, 0.49, 5.4, 6.1, 6.6], "r²SCAN+rVV10": [-0.6, 0.51, 5.2, 6.0, 6.5], "optB88-vdW": [-0.48, 0.59, 4.4, 5.3, 5.9], "RPBE": [-0.38, 0.65, 3.7, 4.7, 5.4], "bonds_at_the_saddle": "H–H 1.08 Å", "log10_prefactor": 10.4}, {"step": "Cl* + H* → HCl*", "times": "13", "rev-vdW-DF2": [1.85, 1.92, -6.4, -2.9, -0.5], "r²SCAN+rVV10": [1.98, 2.08, -8.1, -4.3, -1.7], "optB88-vdW": [1.88, 1.98, -7.1, -3.5, -0.9], "RPBE": [1.66, 1.87, -6.0, -2.6, -0.2], "bonds_at_the_saddle": "Cl–H 1.48 Å", "log10_prefactor": 13.9}, {"step": "HCl* → HCl(g)", "times": "13", "rev-vdW-DF2": [0.26, 0.26, 11.2, 11.6, 11.8], "r²SCAN+rVV10": [0.25, 0.25, 11.3, 11.7, 11.9], "optB88-vdW": [0.29, 0.29, 11.0, 11.4, 11.6], "RPBE": [0.04, 0.04, 13.0, 13.1, 13.1], "log10_prefactor": 13.9}]}]}, "competing_reactions": {"fastest_steps_of_each_reactant_and_ligand": {"ZrCl4*": [{"step": "ZrCl4* + AlCl2* → AlCl3* + ZrCl3*", "values": "as above"}, {"step": "ZrCl4* → ZrCl3* + Cl*", "rev-vdW-DF2": [0.47, 0.97, 3.2, 5.0, 6.2], "r²SCAN+rVV10": [0.55, 1.13, 1.5, 3.6, 5.1], "optB88-vdW": [0.49, 0.95, 3.4, 5.1, 6.4], "RPBE": [0.35, 0.81, 4.9, 6.4, 7.5], "bonds_at_the_saddle": "Zr–Cl 5.70 Å", "log10_prefactor": 13.5}, {"step": "ZrCl4* + Al* → ZrCl3* + AlCl*", "note": "Its top is the highest of several saddles.", "rev-vdW-DF2": [0.82, 1.06, 1.4, 3.3, 4.7], "r²SCAN+rVV10": [0.84, 1.14, 0.4, 2.6, 4.1], "optB88-vdW": [0.82, 1.05, 1.5, 3.4, 4.8], "RPBE": [0.59, 0.99, 2.1, 3.9, 5.2], "bonds_at_the_saddle": "Zr–Cl 3.28 Å, Cl–Al 2.17 Å", "log10_prefactor": 12.6}, {"step": "ZrCl4* → ZrCl4(g)", "rev-vdW-DF2": [2.44, 2.44, -7.7, -3.3, -0.3], "r²SCAN+rVV10": [2.6, 2.6, -9.4, -4.8, -1.6], "optB88-vdW": [2.44, 2.44, -7.7, -3.3, -0.3], "RPBE": [1.11, 1.11, 6.5, 8.4, 9.7], "log10_prefactor": 18.1}], "AlCl3*": [{"step": "AlCl3* → AlCl2* + Cl*", "values": "as above"}, {"step": "AlCl3* → AlCl3(g)", "values": "as above"}, {"step": "ZrCl4* + AlCl3* → AlCl4* + ZrCl3*", "note": "In DFT further bonds parted beyond its top.", "rev-vdW-DF2": [0.89, 1.86, -7.2, -3.8, -1.4], "r²SCAN+rVV10": [1.01, 2.05, -9.3, -5.5, -2.8], "optB88-vdW": [0.92, 1.89, -7.6, -4.1, -1.6], "RPBE": [0.93, 2.19, -10.8, -6.7, -3.9], "bonds_at_the_saddle": "Zr–Cl 3.18 Å, Cl–Al 2.59 Å", "log10_prefactor": 12.5}], "H2*": [{"step": "H2* → H2(g)", "rev-vdW-DF2": [0.06, 0.06, 11.4, 11.4, 11.3], "r²SCAN+rVV10": [0.05, 0.05, 11.5, 11.4, 11.4], "optB88-vdW": [0.07, 0.07, 11.3, 11.3, 11.2], "RPBE": [-0.01, 0.0, 12.1, 11.9, 11.8], "log10_prefactor": 11.9}, {"step": "H2* → 2 H*", "values": "as above"}, {"step": "H2* + Cl* → HCl* + H*", "note": "Its top is the highest of several saddles.", "rev-vdW-DF2": [1.34, 1.49, -5.1, -2.6, -0.8], "r²SCAN+rVV10": [1.38, 1.57, -6.0, -3.3, -1.4], "optB88-vdW": [1.39, 1.57, -6.0, -3.3, -1.4], "RPBE": [1.29, 1.59, -6.3, -3.5, -1.6], "bonds_at_the_saddle": "H–H 1.24 Å, H–Cl 1.44 Å", "log10_prefactor": 10.5}]}, "the_precursor_alone": {"about": "One dose and purge of the precursor on the clean face at 400 °C, in rev-vdW-DF2's simulation.", "gases_given_off_less_taken_up_per_nm2": {"AlCl3(g)": 1.3, "ZrCl4(g)": -1.3, "AlCl(g)": 0.34}, "left_on_each_nm2": {"Cl*": 0.81}, "one_of_its_routes": "17/9 ZrAl3(s) + ZrCl4(g) → 13/9 Zr2Al3(s) + 4/3 AlCl3(g)", "steps": [{"step": "ZrCl4(g) → ZrCl4*", "values": "as above"}, {"step": "ZrCl4* → ZrCl3* + Cl*", "values": "as above"}, {"step": "ZrCl3* → ZrCl2* + Cl*", "values": "as above"}, {"step": "ZrCl2* → ZrCl* + Cl*", "values": "as above"}, {"step": "ZrCl* → Zr* + Cl*", "values": "as above"}, {"step": "Zr* → Zr(s)", "values": "as above"}, {"step": "2/3 ZrAl3(s) → 1/3 Zr2Al3(s) + Al*", "times": "17/6", "reaction_energy_eV": {"rev-vdW-DF2": 0.47, "r²SCAN+rVV10": 0.51, "optB88-vdW": 0.44, "RPBE": 0.42}}, {"step": "2/3 Zr(s) + Al* → 1/3 Zr2Al3(s)", "times": "3/2", "reaction_energy_eV": {"rev-vdW-DF2": -0.89, "r²SCAN+rVV10": -1.02, "optB88-vdW": -0.87, "RPBE": -0.86}}, {"step": "Al* + Cl* → AlCl*", "times": "4/3", "values": "as above"}, {"step": "AlCl* + Cl* → AlCl2*", "times": "4/3", "values": "as above"}, {"step": "AlCl2* + Cl* → AlCl3*", "times": "4/3", "values": "as above"}, {"step": "AlCl3* → AlCl3(g)", "times": "4/3", "values": "as above"}]}, "by_thermodynamics": {"about": "Each reactant's most favourable overall reaction by itself or with the film, whatever its rate, among the calculated solids and this network's gases, by rev-vdW-DF2's free energy at 300 °C.", "ZrCl4": "none", "AlCl3": {"reaction": "AlCl3(g) → 1/2 [AlCl3]2(g)", "electronic energy, and free energy at 200, 300 and 400 °C with each gas at 1 bar, in eV": {"rev-vdW-DF2": [-0.63, -0.22, -0.14, -0.06], "r²SCAN+rVV10": [-0.72, -0.3, -0.23, -0.15], "optB88-vdW": [-0.65, -0.24, -0.16, -0.08], "RPBE": [-0.46, -0.05, 0.03, 0.11]}, "agreement": "The functionals disagree on the sign at 300 °C, where they differ by up to 0.26 eV, or 186% of its mean size."}, "H2": "none"}, "decomposition_in_the_gas": {"method": "Single points in Gaussian bases in our DFT code, on PBE0-D3(BJ) structures, for the single steps that a search with the learned potential OrbMol-v2 found likeliest. Saddles have transition-state theory's rates, and bonds that break without one a ceiling, from rejoining at every collision. The rates are for 10 Pa of the vapour in 100 Pa of N2, and are forward ones alone, so less is lost where the products rejoin. Surfaces, chains and routes of several steps aren't counted, and can be far faster. Against 5 measured rates of silanes' and aluminium alkyls' eliminations at high pressure, the rates were off by a mean factor of 18.1 in ωB97M-V, 19.8 in PBE0-D3(BJ) and 86.0 in r²SCAN-D4. As free-energy barriers, in ωB97M-V, 8 differences between them of over 0.2 eV (0.68 on average) were 29% off, and 100% had the right sign. So ωB97M-V missed our pass mark (tenfold, with differences under 50% off and 85% right in sign). No transition metal's rate was checked, nor the slowing at low pressure. These rates aren't in the simulation.", "ZrCl4": {"fastest_at_400_°C": "ZrCl4 → ZrCl3 + Cl", "log10 of a ceiling on the calculated channels' forward rate per second at 200, 300 and 400 °C": {"ωB97M-V": [-35.0, -26.0, -19.9], "PBE0-D3(BJ)": [-35.0, -26.1, -19.9], "r²SCAN-D4": [-35.9, -26.8, -20.5], "ωB97M(2)": [-35.0, -26.0, -19.9], "CCSD(T)": [-34.6, -25.7, -19.7]}}, "AlCl3": {"fastest_at_400_°C": "AlCl3 → AlCl2 + Cl", "log10 of a ceiling on the calculated channels' forward rate per second at 200, 300 and 400 °C": {"ωB97M-V": [-40.4, -30.4, -24.0], "PBE0-D3(BJ)": [-38.6, -28.8, -22.6], "r²SCAN-D4": [-38.8, -29.1, -22.9], "ωB97M(2)": [-39.3, -29.6, -23.4], "CCSD(T)": [-39.3, -29.6, -23.4]}, "notes_on_the_results": {"doubts": ["The splitting of Al2Cl6 isn't counted as decomposition. In ωB97M-V, 0.134% of the formula units in 10 Pa are single AlCl3 at 100 °C, and 99.8% at 400 °C. The total lacks their reactions with each other, and the oligomers' own channels."]}}, "H2": {"fastest_at_400_°C": "H2 → 2 H", "log10 of a ceiling on the calculated channels' forward rate per second at 200, 300 and 400 °C": {"ωB97M-V": [-39.8, -31.6, -25.8], "PBE0-D3(BJ)": [-38.0, -30.1, -24.5], "r²SCAN-D4": [-39.4, -31.3, -25.6], "ωB97M(2)": [-39.8, -31.6, -25.8], "CCSD(T)": [-40.2, -31.9, -26.1]}}}}, "simulated_growth": {"about": "Simulated every 25 °C. Growth is the metal's atoms a nm² in the last cycle, and counts from 0.15. It's unlimited, as in chemical vapour deposition, if it's over 30 or if a dose of the precursor by itself still deposits over a quarter as much after 200 to 1,900 s of it, on the shared steps, which lack any traps or routes that this cycle's add. That deposit may then still be changing, by tenfold or more. What one reactant deposits otherwise is named at about that share, and etching is a net loss of the metal. Such rates assume an endless supply of gas. Self-limited growth needn't be saturated, since the cycle may clear the residues that stop a reactant by itself. A window is where growth is self-limited, the metal's share of the deposit is within 9 at.% of the film's, the precursor doesn't go on depositing with its residues, and no foreign solid is named. One is named only if it's favoured at the end of every dose (in unlimited growth, of the precursor's), among the elements and the incomplete set of compounds, nearly all binary, that were calculated. The face also has to hold over one atom a nm² of each of its foreign elements, even if only in whole ligands, so a solid may be favoured within a window too. Of several, the one that gains most for each of its atoms is named, though another may be more stable. All four functionals put every checked deposition from a halide, a carbonyl or RuO4 too far uphill, by about half of its enthalpy's mean size, so a lack of growth, or etching, may be false even where they agree.", "doubt": "In rev-vdW-DF2 at 350 to 400 °C a dose converts or removes nearly all of the main solid in the one layer within reach, so with a deeper reach it might go on.", "rev-vdW-DF2": {"outcomes": {"50 to 275 °C": "no growth of ZrAl3", "300 to 325 °C": "etching", "350 to 650 °C": "etching; a dose converts or removes nearly all of the main solid within reach, so the amounts may depend on that assumed depth"}, "°C": [100, 150, 200, 250, 300, 350, 400], "Zr in a cycle": [0, 0, 0, -0.026, -0.68, -3.8, -3.8], "Al in a cycle": [0, 0, 0, -0.079, -2.0, -11, -11], "Zr from the precursor alone": [0, 0, 0, 0, 0, 0, 0], "where_the_film_loses_almost_only_Al,_which_can't_last": "125 and 175 °C", "at_275_°C_where_the_cycles_give_no_growth": {"left_on_each_nm2": {"Cl*": 2.7, "AlCl3*": 1.9, "AlCl2*": 0.14}}}, "r²SCAN+rVV10": {"outcomes": {"50 to 400 °C": "no growth of ZrAl3", "425 °C": "etching", "450 to 650 °C": "etching; a dose converts or removes nearly all of the main solid within reach, so the amounts may depend on that assumed depth"}, "°C": [100, 150, 200, 250, 300, 350, 400], "Zr in a cycle": [0, 0, 0, 0, 0, -0.0076, -0.1], "Al in a cycle": [0, 0, 0, 0, 0, -0.023, -0.31], "Zr from the precursor alone": [0, 0, 0, 0, 0, 0, 0], "at_400_°C_where_the_cycles_give_no_growth": {"left_on_each_nm2": {"Cl*": 1.8, "Al*": 0.09}}}, "optB88-vdW": {"outcomes": {"50 to 125 °C": "no growth of ZrAl3, with solid ZrCl2 favoured", "150 to 250 °C": "no growth of ZrAl3", "275 to 300 °C": "etching", "325 to 650 °C": "etching; a dose converts or removes nearly all of the main solid within reach, so the amounts may depend on that assumed depth"}, "°C": [100, 150, 200, 250, 300, 350, 400], "Zr in a cycle": [0, 0, 0, -0.14, -3.0, -3.8, -3.8], "Al in a cycle": [-0.026, -0.031, -0.015, -0.44, -9.1, -11, -11], "Zr from the precursor alone": [0, 0, 0, -0.0052, 0, 0, 0], "still_changing_in_the_last_cycle": "100 to 125 °C", "where_the_film_loses_almost_only_Al,_which_can't_last": "75 and 150 to 200 °C", "at_250_°C_where_the_cycles_give_no_growth": {"left_on_each_nm2": {"Cl*": 2.7, "AlCl3*": 2.6, "AlCl2*": 0.098}}}, "RPBE": {"outcomes": {"50 to 225 °C": "no growth of ZrAl3", "250 to 275 °C": "etching", "300 to 650 °C": "etching; a dose converts or removes nearly all of the main solid within reach, so the amounts may depend on that assumed depth"}, "°C": [100, 150, 200, 250, 300, 350, 400], "Zr in a cycle": [0, 0, -0.0098, -0.29, -3.8, -3.8, -3.8], "Al in a cycle": [0, -0.008, -0.031, -0.87, -11, -11, -11], "Zr from the precursor alone": [0, 0, 0, 0, 0, -0.0077, "etches all within reach"], "still_changing_in_the_last_cycle": "200 °C", "where_the_film_loses_almost_only_Al,_which_can't_last": "125 to 175 °C", "at_225_°C_where_the_cycles_give_no_growth": {"left_on_each_nm2": {"Cl*": 1.2}}}, "rev-vdW-DF2, if every adsorbate crowds every other": {"50 to 275 °C": "no growth of ZrAl3", "300 °C": "etching", "325 to 650 °C": "etching; a dose converts or removes nearly all of the main solid within reach, so the amounts may depend on that assumed depth"}, "rev-vdW-DF2, if a metal atom can join or leave the film with one halogen, as at a kink": {"50 to 225 °C": "no growth of ZrAl3", "250 °C": "etching", "275 to 650 °C": "etching; a dose converts or removes nearly all of the main solid within reach, so the amounts may depend on that assumed depth"}}, "one_simulated_cycle": {"about": "Cycle 3 of rev-vdW-DF2's simulation at 400 °C, on each nm². Only the largest amounts are given.", "doses": [{"dose": "ZrCl4", "gases_given_off_less_taken_up": {"AlCl3(g)": 2.6, "ZrCl4(g)": -0.67, "AlCl(g)": 0.38}, "left_after_its_purge": {"Cl*": 0.81}, "change_in_solids": {"ZrAl3(s)": -3.7, "ZrAl2(s)": 3.3, "Zr2Al3(s)": 0.45, "ZrAl(s)": 0.027}}, {"dose": "AlCl3", "gases_given_off_less_taken_up": {"AlCl(g)": 25, "AlCl3(g)": -17, "ZrCl4(g)": 4.4, "[AlCl3]2(g)": -0.21}, "left_after_its_purge": {"Cl*": 7.6, "AlCl4*": 0.46}, "change_in_solids": {"ZrAl2(s)": -3.3, "Zr2Al3(s)": -0.45, "ZrAl3(s)": -0.091, "ZrAl(s)": -0.027}}, {"dose": "H2", "gases_given_off_less_taken_up": {"HCl(g)": 1.8, "H2(g)": -0.89, "AlCl3(g)": 0.46}, "left_after_its_purge": {"Cl*": 6.3}, "change_in_solids": {}}]}, "simulated_window_up_to_400_°C": {"rev-vdW-DF2": "none", "r²SCAN+rVV10": "none", "optB88-vdW": "none", "RPBE": "none", "agreement": "No functional has one.", "rev-vdW-DF2, if every adsorbate crowds every other": "none", "rev-vdW-DF2, if a metal atom can join or leave the film with one halogen, as at a kink": "none"}}